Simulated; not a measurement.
{"material": "amorphous Ge₂₅Si₂₂Se₅₃", "nominal_atomic_percent": {"Ge": 25.0, "Se": 53.0, "Si": 22.0}, "how_its_cells_were_made": "A learned potential (a NEP) cooled 6 melts of about 100 atoms (starting temperature 1200 K) at 0.7 K/ps, under 0.3 GPa, and another, PET-MAD, annealed them. VASP, in r²SCAN+rVV10 without spin, then relaxed each glass's atoms and volume at 0 K. The melts were cooled under a load, which was chosen to bring six trial glasses near their measured densities. So fast a quench leaves more disorder than a real glass has, and the composition may really crystallise or unmix.", "cell": "Number 3 of 6. One cell's values scatter about the glass's.", "atoms_in_the_cell": {"Ge": 25, "Se": 53, "Si": 22}, "structure": {"method": "A learned potential's quench, last relaxed in r²SCAN+rVV10 by our DFT code.", "cubic_cell_side_angstrom": 14.075, "positions_angstrom": {"Ge": [[1.91, 2.35, 9.83], [9.12, 4.5, 11.52], [11.29, 9.33, 5.88], [4.35, 12.38, 9.01], [6.93, 1.56, 5.5], [3.9, 0.02, 7.25], [10.15, 4.18, 6.27], [2.05, 0.51, 11.46], [11.21, 5.09, 12.72], [7.4, 1.52, 13.21], [1.8, 1.25, 7.66], [13.45, 4.13, 12.51], [5.81, 4.56, 7.29], [9.92, 12.34, 6.69], [11.49, 1.95, 6.09], [10.1, 3.38, 1.92], [8.85, 0.61, 9.28], [12.29, 1.76, 10.34], [0.39, 10.7, 13.85], [6.97, 12.88, 9.35], [3.81, 13.45, 4.87], [10.98, 8.05, 0.68], [1.39, 2.56, 5.6], [2.29, 12.23, 10.43], [1.96, 2.79, 2.5]], "Se": [[12.69, 7.37, 6.48], [4.27, 10.32, 7.75], [5.81, 7.09, 7.17], [7.92, 11.12, 7.77], [7.66, 11.52, 11.28], [0.81, 9.93, 2.26], [2.08, 7.3, 7.37], [5.31, 9.17, 1.17], [5.73, 12.44, 0.92], [10.83, 5.84, 9.15], [0.93, 8.33, 13.26], [11.44, 8.59, 3.35], [8.53, 10.57, 2.93], [7.86, 4.46, 1.49], [10.87, 13.1, 8.97], [1.54, 4.84, 13.23], [5.55, 4.57, 12.79], [6.06, 1.22, 11.19], [9.56, 0.58, 12.69], [3.67, 4.81, 5.2], [12.71, 12.21, 3.64], [9.01, 0.71, 6.75], [8.39, 0.02, 2.56], [11.54, 7.45, 12.16], [10.91, 9.81, 9.71], [7.97, 8.01, 10.24], [3.55, 8.54, 4.4], [11.7, 5.11, 0.97], [11.83, 10.58, 0.28], [3.72, 6.02, 1.64], [1.99, 13.27, 1.66], [6.98, 7.21, 3.55], [14.06, 0.73, 4.73], [3.57, 4.06, 9.77], [12.56, 1.22, 1.37], [5.71, 1.48, 7.69], [7.76, 4.04, 5.64], [3.3, 1.28, 13.32], [3.15, 11.14, 12.45], [1.01, 9.64, 9.74], [13.83, 3.64, 10.05], [3.86, 7.85, 10.75], [2.09, 11.79, 5.19], [10.84, 4.91, 3.96], [0.16, 13.58, 8.08], [7.13, 4.38, 9.41], [9.2, 8.05, 6.33], [5.84, 12.12, 4.74], [13.64, 0.35, 12.05], [5.11, 1.87, 2.14], [13.43, 3.91, 6.38], [8.58, 8.19, 0.08], [0.36, 6.03, 3.39]], "Si": [[8.64, 10.14, 9.79], [2.44, 5.02, 3.25], [7.69, 3.87, 13.4], [7.02, 12.24, 2.8], [13.09, 4.29, 4.11], [1.81, 2.76, 0.11], [9.94, 2.21, 11.08], [10.23, 7.7, 10.29], [3.9, 6.97, 6.01], [0.92, 12.05, 3.28], [3.22, 0.76, 2.9], [12.55, 10.29, 2.41], [12.31, 0.74, 8.18], [6.63, 0.44, 1.15], [13.79, 2.26, 3.06], [10.68, 6.49, 6.96], [7.44, 8.77, 1.92], [2.25, 9.18, 11.67], [4.88, 7.63, 2.79], [5.56, 3.48, 10.79], [2.96, 8.79, 8.85], [13.73, 2.03, 13.68]]}}, "density": {"method": "The volume that VASP's r²SCAN+rVV10 gave after the learned potential's quench.", "known_error": "It was about 4% under the measured density in 32 chalcogenide glasses and films.", "g_per_cm3": 3.94}, "thermal_conductivity": {"method": "Calculated by the harmonic theory of Allen and Feldman, in r²SCAN+rVV10 without spin, by our plane-wave PAW DFT code. That relaxed the cell's atoms again at its volume, to 0.003 eV/Å, and found its force constants by perturbation theory, at 300 eV and Γ. They were interpolated to 4×4×4 wavevectors. The long-ranged forces of the Born charges are left out in this cell, where the filled and empty levels at that k-point, which may be a defect's, lie within 0.5 eV, and the levels there are smeared by 0.05 eV. A mode's diffusivity sums its couplings to the others by the heat flux, and we gave that sum's delta function a Gaussian's standard deviation of 0.48 meV, which is four spacings of the lower half of the modes. The modes have Bose–Einstein statistics, and the structure is frozen at every temperature. Anharmonicity, the long free paths of sound waves, any electrons' heat and a film's interfaces are left out.", "known_error": "It usually reads low, and it failed its check on changes. For about 35 chalcogenide glasses and films at room temperature, it gave a median of about 0.75 of the measured value, and 0.6 to 1.15 for eight in ten. Most bulk selenides read about 0.7, as did Ge₂Sb₂Te₅, the best-measured film, while one laboratory's films and two Te-rich glasses mostly read high. It followed the changes among bulk Ge–Ga–Se glasses, but among like tellurides it did worse than assuming none. Other temperatures are unchecked, and many such glasses soften or crystallise below 600 K.", "at_300_k_w_per_m_k": 0.187, "along_x_y_and_z_at_300_k_w_per_m_k": [0.188, 0.173, 0.199], "by_temperature_w_per_m_k": {"100 K": 0.163, "150 K": 0.176, "200 K": 0.182, "250 K": 0.185, "300 K": 0.187, "400 K": 0.189, "500 K": 0.19, "600 K": 0.19}}, "run_times": ["r²SCAN+rVV10 relaxation, perturbation theory and Allen–Feldman sums in our DFT code (100 atoms): 755 s on 16 vCPUs (AMD EPYC)."]}